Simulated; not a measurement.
{"formula": "Ba3Ca4", "space_group": "I4/mmm", "property": "magnetic ground state among collinear orders", "method": {"name": "r²SCAN", "program": "dft", "known_error": "On metals with no moment on V to Ni or in an f shell in our tests, it told rightly whether a magnet has a net moment or is an antiferromagnet in 4 of 7, gave moments to 7 of 18 that have no magnetic order, and made weak magnets' moments several times too large. Its competing phases and elements may have used one too. Put on one zero, their energies agreed within 0.13 meV per atom in nine of ten, but about one magnetic run in fifty ended in another state."}, "notes": ["The moments are spins alone, and a site's is that within a sphere whose radius is about 0.4 of its atom's shortest bond.", "A label such as Ba2 counts that element's sites, in the structure's order."], "caution": "Some of these results are doubtful; see the notes after them.", "values": {"magnetic_order": "ferromagnetic", "kind_of_order_is_decided_in_this_method": false, "net_moment_μB_per_formula_unit": 0.19, "magnetisation_T": 0.006, "site_moments_μB": {"Ba2": 0.05}, "spin_polarisation_at_fermi_level_percent": -1, "list_of_orders": [{"order": "parallel spins", "energy_meV_per_magnetic_atom": 0}, {"order": "no moments", "energy_meV_per_magnetic_atom": 67}]}, "structure": {"cell": {"a": 4.591, "c": 35.277}, "sites": [["Ba", "2a", 0, 0, 0], ["Ba", "4e", 0, 0, 0.2951], ["Ca", "4e", 0, 0, 0.1308], ["Ca", "4e", 0, 0, 0.4258]], "relaxed_in": "r²SCAN", "starting_structure": "a calculated one from the Alexandria database"}, "ground_state": {"method": "r²SCAN", "program": "dft", "energy_above_hull_meV_per_atom": 22}, "notes_on_the_results": {"notes": ["By their coarse meshes of k-points, the list's energies can be several meV off.", "The polarisation is averaged over about 0.1 eV, and is negative since it favours the minority spin.", "The magnetic order is undecided, since no order with opposed spins was tried. The values are for parallel spins. DFT often gives a metal weak moments that the real one lacks, so this one's may not be real.", "This is the lowest state found from two collinear starts. The list's distances and energies, per magnetic atom, are from rougher runs with fewer k-points, on the structure relaxed from parallel spins. The atoms that count as magnetic here are 2/3 of the Ba."]}}